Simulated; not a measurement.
{"formula": "Hf8Co3Cu", "space_group": "C222", "property": "Bader charges", "method": {"name": "r²SCAN, with Bader's analysis of the density", "program": "our DFT code", "known_error": "In our tests on over 100 crystals, our DFT code's and VASP's mean charges of an element differed by 0.01 e in the median, and by about 0.3 e at most, in perchlorates, where our DFT code's match a calculation with all the electrons."}, "notes": ["Sites are numbered by element in the order of the structure's list, and are given only where an element's atoms differ by 0.05 e or more.", "A Bader charge is not an oxidation state: in a salt it's usually smaller, and in an alloy it also counts how the atoms share the space.", "Our own script averages the atoms' charges, and gives any maximum of the density on a bond between two like atoms of a non-metal or metalloid to those atoms.", "Electrons between the atoms, as in an electride, count as an atom's unless the density has a maximum there.", "The values leave out spin–orbit coupling.", "The remaining notes are on the crystal's structure and ground state.", "r²SCAN puts the magnetic metals Cr, Fe and Co too low in energy beside many of their compounds, so one that has been made can seem unstable, most of all where that element is among its competing phases.", "r²SCAN can give a metal moments that are too large, or that the real one lacks, and can choose the wrong order."], "structure": {"cell": {"a": 5.481, "b": 8.921, "c": 8.88}, "sites": [["Hf", "4k", 0.25, 0.25, 0.5785], ["Hf", "4k", 0.25, 0.25, 0.9235], ["Hf", "8l", 0.2482, 0.4224, 0.2431], ["Co", "2a", 0, 0, 0], ["Co", "2b", 0, 0.5, 0], ["Co", "2c", 0.5, 0, 0.5], ["Cu", "2d", 0, 0, 0.5]], "relaxed_in": "r²SCAN", "starting_structure": "a calculated one, made by putting other elements into a structure from the Materials Project or the Crystallography Open Database and relaxing it with the learned potential PET-OMat"}, "values": {"mean_charges_e": {"Hf": 0.89, "Co": -1.83, "Cu": -1.61}, "charges_of_unlike_sites_e": {"Hf1": 0.83, "Hf2": 0.92, "Hf3": 0.9, "Co1": -1.84, "Co2": -1.88, "Co3": -1.75}, "mean_basin_volumes_Å3": {"Hf": 17.7, "Co": 19.0, "Cu": 18.6}}, "ground_state": {"method": "r²SCAN", "program": "our DFT code", "energy_above_hull_meV_per_atom": 74, "magnetic_order": "ferrimagnetic"}, "run_times": {"this_property": ["Our DFT code, r²SCAN single point with Bader charges (12 atoms, 384 k-points, spin-polarised): 4.1 min on 16 vCPUs (Intel Xeon)."]}}